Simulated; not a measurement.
{"series": "Capture at the (-2/-3) level of Mg_Al in α-Al₂O₃, alone and with a neighbouring defect", "what_changes": "the neighbour", "about": "These values are gathered from the members' own records, and the series may have further members that aren't given here. A pair of members is compared in the methods that have both. The methods disagree on it if two put it in opposite orders, each by more than any stated margin, and it's otherwise too close to tell if one is within that margin. Signs are counted likewise. A percentage is null where the mean size is within the margin. Agreement between methods doesn't show that they're right.", "quantities": [{"quantity": "the level above the valence band, in eV", "methods_and_checks": ["DFT, in supercells of 120 to 224 sites, with the screened hybrid HSE06, r²SCAN with 1/ε∞ of exact exchange (DD-r²SCAN), the middle-range hybrid HISS and plain r²SCAN. Each has its own band edges and its own curves, along the line between the two charges' minima. A small v is a vacancy. HSE06's levels passed their lab check, missing 55 measured ones, mostly in Si, Ge and GaN, by 0.13 eV on average (10% of the gap), while HISS's and r²SCAN's failed it. HSE06's differences within a host missed by 0.14 eV, nearly their own mean size, its only three in oxides were about 0.4 eV too shallow, and no gate oxide or silicon nitride was checked."], "members": [{"member": "Mg_Al–v_Al", "note": "Its own record has further notes.", "HSE06": 1.85, "DD-r²SCAN": 2.94, "HISS": 2.39, "r²SCAN": 1.23}, {"member": "Ga_Al–Mg_Al", "note": "-2 is never the stable charge. Its own record has further notes.", "HSE06": 7.5, "DD-r²SCAN": 8.74, "HISS": 8.23, "r²SCAN": 6.77}, {"member": "Ge_Al–Mg_Al", "note": "Its own record has further notes. It's outside the gap in r²SCAN.", "HSE06": 8.05, "DD-r²SCAN": 9.02, "HISS": 8.69, "r²SCAN": 7.22}], "agreement": {"margin": 0.03, "all methods": {"on_each_member's_sign": {"agree": 3, "disagree": 0}, "on_each_pair's_order": {"agree": 3, "disagree": 0}}, "DD-r²SCAN against HSE06": {"on_each_member's_sign": {"agree": 3, "disagree": 0}, "on_each_pair's_order": {"agree": 3, "disagree": 0}, "mean_difference": 1.1, "mean_absolute_difference_as_percent_of_the_mean_size": 19.0, "mean_absolute_difference_in_changes_between_members_as_percent_of_their_mean_size": 4.4}, "HISS against HSE06": {"on_each_member's_sign": {"agree": 3, "disagree": 0}, "on_each_pair's_order": {"agree": 3, "disagree": 0}, "mean_difference": 0.637, "mean_absolute_difference_as_percent_of_the_mean_size": 11.0, "mean_absolute_difference_in_changes_between_members_as_percent_of_their_mean_size": 3.1}, "r²SCAN against HSE06": {"on_each_member's_sign": {"agree": 3, "disagree": 0}, "on_each_pair's_order": {"agree": 3, "disagree": 0}, "mean_difference": -0.727, "mean_absolute_difference_as_percent_of_the_mean_size": 12.5, "mean_absolute_difference_in_changes_between_members_as_percent_of_their_mean_size": 3.4}}}, {"quantity": "the mean of the two charges' relaxation energies, in eV", "methods_and_checks": ["DFT, in supercells of 120 to 224 sites, with the screened hybrid HSE06, r²SCAN with 1/ε∞ of exact exchange (DD-r²SCAN), the middle-range hybrid HISS and plain r²SCAN. Each has its own band edges and its own curves, along the line between the two charges' minima. A small v is a vacancy. These missed their lab check: 20 in HSE06, mostly in GaN, were too large by 0.17 eV on average (53% of their mean), as an offset and not a factor, though changes within a host were good to 28%."], "members": [{"member": "Mg_Al–v_Al", "note": "Its own record has further notes. HSE06's rests on an extended curve.", "HSE06": 1.34, "DD-r²SCAN": 1.64, "HISS": 1.64, "r²SCAN": 0.6}, {"member": "Ga_Al–Mg_Al", "note": "-2 is never the stable charge. Its own record has further notes. r²SCAN's rests on an extended curve.", "HSE06": 1.64, "DD-r²SCAN": 1.8, "HISS": 1.84, "r²SCAN": 1.58}, {"member": "Ge_Al–Mg_Al", "note": "Its own record has further notes. HSE06's, HISS's and r²SCAN's rest on an extended curve.", "HSE06": 1.8, "DD-r²SCAN": 1.98, "HISS": 1.96, "r²SCAN": 1.79}], "agreement": {"margin": 0.03, "all methods": {"on_each_member's_sign": {"agree": 3, "disagree": 0}, "on_each_pair's_order": {"agree": 3, "disagree": 0}}, "DD-r²SCAN against HSE06": {"on_each_member's_sign": {"agree": 3, "disagree": 0}, "on_each_pair's_order": {"agree": 3, "disagree": 0}, "mean_difference": 0.213, "mean_absolute_difference_as_percent_of_the_mean_size": 13.4, "mean_absolute_difference_in_changes_between_members_as_percent_of_their_mean_size": 30.4}, "HISS against HSE06": {"on_each_member's_sign": {"agree": 3, "disagree": 0}, "on_each_pair's_order": {"agree": 3, "disagree": 0}, "mean_difference": 0.22, "mean_absolute_difference_as_percent_of_the_mean_size": 13.8, "mean_absolute_difference_in_changes_between_members_as_percent_of_their_mean_size": 30.4}, "r²SCAN against HSE06": {"on_each_member's_sign": {"agree": 3, "disagree": 0}, "on_each_pair's_order": {"agree": 3, "disagree": 0}, "mean_difference": -0.27, "mean_absolute_difference_as_percent_of_the_mean_size": 16.9, "mean_absolute_difference_in_changes_between_members_as_percent_of_their_mean_size": 158.7}}}, {"quantity": "the classical barrier to capturing an electron, in eV, where the level is in the gap and the curves give one under 2.5", "methods_and_checks": ["DFT, in supercells of 120 to 224 sites, with the screened hybrid HSE06, r²SCAN with 1/ε∞ of exact exchange (DD-r²SCAN), the middle-range hybrid HISS and plain r²SCAN. Each has its own band edges and its own curves, along the line between the two charges' minima. A small v is a vacancy. These missed their lab check: half of 16 in HSE06 were 0.12 to 2.3 eV where the measured activation energy is under 0.09, so a high one doesn't show that the real capture is slow."], "members": [{"member": "Mg_Al–v_Al", "note": "Its own record has further notes. HSE06's is over 2.5."}, {"member": "Ga_Al–Mg_Al", "note": "-2 is never the stable charge. Its own record has further notes.", "DD-r²SCAN": 0.02, "HISS": 0.06}, {"member": "Ge_Al–Mg_Al", "note": "Its own record has further notes."}]}]}